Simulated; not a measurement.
{"material": "VB₂ on c-BN(110)", "family": "contacts to nitride semiconductors", "design": {"semiconductor": "c-BN", "face": "(110)", "contact": "VB2"}, "name": "VB₂ on c-BN(110)", "semiconductor": "c-BN", "semiconductor_face": "(110)", "contact": "VB2", "contact_structure": "relaxed from COD 2107290", "contact_space_group": "P6/mmm", "spin": "none, so any magnetic order is left out", "terminating_element": null, "segregated_element": null, "method": "Periodic cells of alternating semiconductor and contact, each with two interfaces and its own orientation of the contact, which takes the strain. The learned potential PET-MAD chose each cell's endings and arrangement. Our DFT code then relaxed all but the semiconductor's middle in r²SCAN (PAW, 480 eV). A barrier joins r²SCAN's Fermi level to the bulk's HSE06 band edges through the electrostatic potential in that middle, with spin–orbit coupling in the valence edge. It and the interface energy are means of the cell's two interfaces. The interface energy is against the bulk semiconductor and the strained contact, whose strain energy is the learned potential's, at the chemical potentials given, which are in the middle of any range that is left free, and against the pure element for any added atoms. That with no reservoir has each cell at the potentials that favour it least, of those that the two crystals allow. A relaxation has settled once its forces are under 0.12 eV/Å and the next step promises under 0.03 eV, or once they are under 0.35 eV/Å and two steps have gained under 0.03 eV.", "check_against_measurements": {"summary": "This method failed its comparison with measurements on such contacts. Against published electron barriers of 13 contacts on GaN and AlN, it was 1.16 eV off (root mean square), though studies of n-type and p-type layers differ by more than that among themselves. Within one study, the difference between two contacts was 1.00 eV off, which is worse than the 0.42 eV of predicting none. AlGaN₂, BN, most compounds and interface energies are unchecked. That comparison came before the search was made to favour stoichiometric faces, and a rerun of most of its cases was still worse than predicting none. The calculated gaps of GaN and AlN are 3.15 and 5.61 eV, against a measured 3.43 (Liu et al., MRS Proceedings) and 6.02 (Physical Review B 82, 075208, 2010). So these values are this method's, and aren't known to be a real contact's.", "properties": {}}, "notes": ["every interface is clean and at 0 K; the search lets the outer 3 to 4 Å of each crystal mix, which for a reactive metal can take up most or all of the contact, as that may be only 11 Å thick", "the search is short and can miss the lowest arrangement, and the barriers have no image lowering or band bending", "the k-mesh is shifted to leave out the zone's centre, so states at a band's very edge aren't sampled; a negative barrier means that the Fermi level lies in the band, and its size is rough", "VASP supplied the band edges' small steps from the k-mesh to the true extrema, and the spin–orbit shift", "in choosing the cells, any more or less N than a stoichiometric face has was priced at whichever end of the semiconductor's range of chemical potentials favours it least"], "electron_barrier_eV": 3.11, "hole_barrier_eV": 2.68, "hse06_band_gap_eV": 5.78, "interface_energy_J_per_m2": 3.46, "interface_energy_with_no_reservoir_J_per_m2": 4.67, "values_are": "means over the cells", "cells_without_a_result": 0, "barrier_standard_error_eV": 0.19, "barrier_standard_error_is": "from the 0.27 eV by which such a contact's cells usually scatter", "chemical_potentials_against_the_elements_eV": {"B": -0.58, "N": -2.06, "V": -1.16}, "cells": [{"contact_face": "(0001)", "contact_strains_percent": [-1.2, -3.2], "area_angstrom2": 36.9, "formula": "B104N64V25", "electron_barrier_eV": 3.14, "hole_barrier_eV": 2.64, "interface_energy_J_per_m2": 3.45, "k_mesh": [6, 4, 1], "largest_force_eV_per_angstrom": 0.268, "relaxation_settled": true, "thickest_mixed_layer_angstrom": 0.0, "contact_atoms": 65, "contact_atoms_over_3.6_angstrom_from_the_semiconductors": 39, "structure_from_the_learned_potential": {"lattice_angstrom": [[-5.11, 0.0, 0.0], [-2.555, -7.227, 0.0], [-1.282, -3.222, 34.743]], "species": ["V", "V", "V", "V", "V", "B", "B", "B", "B", "B", "B", "B", "B", "B", "B", "V", "V", "V", "V", "V", "N", "N", "B", "B", "B", "B", "N", "N", "N", "N", "B", "B", "B", "N", "N", "B", "N", "N", "B", "B", "N", "B", "B", "N", "B", "B", "B", "N", "B", "N", "N", "N", "B", "B", "N", "B", "N", "B", "N", "N", "N", "N", "N", "N", "B", "B", "B", "B", "N", "N", "N", "N", "B", "B", "B", "B", "N", "N", "N", "N", "B", "B", "B", "B", "N", "N", "N", "N", "B", "B", "B", "B", "N", "N", "N", "N", "B", "B", "B", "B", "N", "N", "N", "N", "B", "B", "B", "B", "N", "N", "B", "N", "B", "N", "B", "B", "N", "N", "N", "B", "N", "B", "B", "B", "N", "B", "B", "N", "B", "B", "N", "N", "B", "N", "N", "B", "B", "B", "N", "N", "N", "N", "B", "B", "B", "B", "N", "N", "V", "V", "V", "V", "V", "B", "B", "B", "B", "B", "B", "B", "B", "B", "B", "V", "V", "V", "V", "V", "B", "B", "B", "B", "B", "B", "B", "B", "B", "B", "V", "V", "V", "V", "V", "B", "B", "B", "B", "B", "B", "B", "B", "B", "B"], "cartesian_positions_angstrom": [[-2.553, -4.126, -14.378], [-2.553, -1.24, -14.353], [-5.108, -5.572, -14.354], [-2.553, -7.025, -14.349], [-5.108, -2.678, -14.341], [-6.815, -5.571, -12.843], [-3.399, -5.571, -12.843], [-3.404, -2.687, -12.811], [-1.702, -2.687, -12.811], [-4.254, -4.119, -12.809], [-5.96, -4.118, -12.809], [-5.958, -7.018, -12.787], [-4.257, -7.018, -12.786], [-4.261, -1.24, -12.788], [-0.845, -1.24, -12.787], [-2.554, -1.275, -11.416], [-5.107, -5.52, -11.418], [-2.552, -4.166, -11.417], [-2.552, -6.996, -11.37], [-5.109, -2.661, -11.252], [-5.116, -0.979, -9.61], [-5.108, -4.512, -9.594], [-3.804, -5.349, -9.54], [-6.408, -5.352, -9.545], [-3.824, -1.78, -9.488], [-1.293, -1.783, -9.484], [-2.559, -0.983, -9.474], [-2.549, -4.505, -9.473], [-6.392, -6.345, -8.327], [-3.834, -6.345, -8.326], [-5.11, -7.23, -8.302], [-5.114, -3.624, -8.301], [-2.558, -7.233, -8.314], [-1.282, -2.733, -8.275], [-3.842, -2.73, -8.281], [-2.564, -3.606, -8.258], [-5.109, -4.534, -7.025], [-5.115, -0.903, -7.034], [-6.388, -5.426, -7.014], [-3.832, -5.428, -7.017], [-2.555, -0.905, -7.006], [-1.281, -1.802, -7.001], [-3.831, -1.803, -7.002], [-2.558, -4.529, -7.005], [-2.548, -7.232, -5.742], [-5.108, -7.231, -5.741], [-5.108, -3.621, -5.743], [-6.383, -6.328, -5.744], [-2.552, -3.627, -5.733], [-3.831, -2.714, -5.734], [-3.829, -6.332, -5.748], [-1.276, -2.717, -5.744], [-6.384, -5.423, -4.465], [-1.274, -1.808, -4.467], [-5.108, -0.906, -4.468], [-3.831, -1.804, -4.457], [-2.553, -0.906, -4.472], [-3.829, -5.424, -4.466], [-5.108, -4.523, -4.474], [-2.552, -4.524, -4.463], [-6.387, -6.323, -3.194], [-3.832, -6.323, -3.194], [-3.832, -2.71, -3.194], [-1.278, -2.71, -3.194], [-5.11, -3.613, -3.194], [-2.555, -3.613, -3.194], [-2.555, 0.0, -3.194], [0.0, 0.0, -3.194], [-5.11, -4.517, -1.916], [-2.555, -4.517, -1.916], [-2.555, -0.903, -1.916], [-5.11, -0.903, -1.916], [-3.832, -1.807, -1.916], [-1.278, -1.807, -1.916], [-3.832, -5.42, -1.916], [-6.387, -5.42, -1.916], [-3.832, -2.71, -0.639], [-1.278, -2.71, -0.639], [-3.832, -6.323, -0.639], [-6.387, -6.323, -0.639], [-2.555, 0.0, -0.639], [0.0, 0.0, -0.639], [-2.555, -3.613, -0.639], [-5.11, -3.613, -0.639], [-2.555, -0.903, 0.639], [-5.11, -0.903, 0.639], [-2.555, -4.517, 0.639], [-5.11, -4.517, 0.639], [-3.832, -5.42, 0.639], [-6.387, -5.42, 0.639], [-1.278, -1.807, 0.639], [-3.832, -1.807, 0.639], [-3.832, -6.323, 1.916], [-6.387, -6.323, 1.916], [-1.278, -2.71, 1.916], [-3.832, -2.71, 1.916], [-2.555, -3.613, 1.916], [-5.11, -3.613, 1.916], [0.0, 0.0, 1.916], [-2.555, 0.0, 1.916], [-2.555, -4.517, 3.194], [-5.11, -4.517, 3.194], [-5.11, -0.903, 3.194], [-2.555, -0.903, 3.194], [-1.278, -1.807, 3.194], [-3.832, -1.807, 3.194], [-6.387, -5.42, 3.194], [-3.832, -5.42, 3.194], [-1.275, -2.71, 4.468], [-3.834, -6.33, 4.472], [-2.557, -3.606, 4.466], [-6.394, -6.331, 4.463], [-5.107, -3.611, 4.462], [-3.837, -2.707, 4.467], [-5.112, -7.223, 4.46], [-2.558, -7.23, 4.465], [-2.561, -4.512, 5.744], [-5.105, -4.524, 5.733], [-5.112, -0.91, 5.745], [-6.392, -5.42, 5.727], [-2.553, -0.909, 5.74], [-1.276, -1.814, 5.738], [-3.828, -5.427, 5.742], [-3.832, -1.809, 5.738], [-6.388, -6.324, 6.999], [-5.109, -3.617, 6.997], [-2.551, -3.608, 7.004], [-1.274, -2.708, 7.009], [-7.666, -7.226, 7.014], [-5.112, -7.229, 7.014], [-3.836, -6.334, 7.028], [-3.832, -2.708, 7.026], [-6.392, -5.406, 8.262], [-5.11, -4.535, 8.281], [-2.562, -4.531, 8.278], [-1.282, -1.801, 8.304], [-3.833, -5.42, 8.297], [-3.836, -1.807, 8.307], [-5.114, -0.92, 8.326], [-2.56, -0.924, 8.321], [-6.393, -6.317, 9.47], [-1.279, -2.767, 9.481], [-5.124, -3.57, 9.482], [-2.541, -3.572, 9.483], [-2.541, -7.156, 9.545], [-5.136, -7.16, 9.54], [-3.84, -6.31, 9.587], [-3.831, -2.767, 9.61], [-3.835, -4.443, 11.247], [-3.834, -1.552, 11.364], [-6.392, -5.939, 11.412], [-1.283, -0.076, 11.416], [-1.283, -3.055, 11.418], [-4.683, -3.019, 12.783], [-2.989, -3.019, 12.784], [-5.54, -1.571, 12.785], [-2.132, -1.571, 12.787], [-4.69, -5.897, 12.804], [-2.983, -5.898, 12.804], [-5.54, -4.466, 12.81], [-2.132, -4.466, 12.81], [-4.682, -0.123, 12.836], [-2.989, -0.122, 12.838], [-3.836, -4.456, 14.34], [-3.836, -1.577, 14.348], [-1.281, -0.123, 14.351], [-1.281, -3.018, 14.354], [-6.391, -5.905, 14.378], [-5.542, -1.57, 15.848], [-2.987, -0.126, 15.855], [-2.987, -5.906, 15.852], [-5.542, -4.459, 15.854], [-2.986, -3.014, 15.849], [-2.129, -1.57, 15.848], [-4.684, -0.126, 15.855], [-4.684, -5.905, 15.852], [-2.129, -4.458, 15.854], [-4.685, -3.014, 15.849], [-1.281, -3.015, 17.372], [-3.836, -1.571, 17.371], [-1.281, -0.125, 17.367], [-6.391, -5.905, 17.38], [-3.836, -4.459, 17.366], [-5.541, -1.57, 18.887], [-2.986, -0.124, 18.89], [-2.987, -5.903, 18.888], [-5.54, -4.459, 18.892], [-2.986, -3.015, 18.893], [-2.129, -1.57, 18.887], [-4.684, -0.124, 18.89], [-4.683, -5.903, 18.888], [-2.13, -4.459, 18.892], [-4.683, -3.014, 18.893]]}, "structure_relaxed_in_r2scan": {"lattice_angstrom": [[-5.11, 0.0, 0.0], [-2.555, -7.227, 0.0], [-1.276, -3.259, 34.861]], "species": ["V", "V", "V", "V", "V", "B", "B", "B", "B", "B", "B", "B", "B", "B", "B", "V", "V", "V", "V", "V", "N", "N", "B", "B", "B", "B", "N", "N", "N", "N", "B", "B", "B", "N", "N", "B", "N", "N", "B", "B", "N", "B", "B", "N", "B", "B", "B", "N", "B", "N", "N", "N", "B", "B", "N", "B", "N", "B", "N", "N", "N", "N", "N", "N", "B", "B", "B", "B", "N", "N", "N", "N", "B", "B", "B", "B", "N", "N", "N", "N", "B", "B", "B", "B", "N", "N", "N", "N", "B", "B", "B", "B", "N", "N", "N", "N", "B", "B", "B", "B", "N", "N", "N", "N", "B", "B", "B", "B", "N", "N", "B", "N", "B", "N", "B", "B", "N", "N", "N", "B", "N", "B", "B", "B", "N", "B", "B", "N", "B", "B", "N", "N", "B", "N", "N", "B", "B", "B", "N", "N", "N", "N", "B", "B", "B", "B", "N", "N", "V", "V", "V", "V", "V", "B", "B", "B", "B", "B", "B", "B", "B", "B", "B", "V", "V", "V", "V", "V", "B", "B", "B", "B", "B", "B", "B", "B", "B", "B", "V", "V", "V", "V", "V", "B", "B", "B", "B", "B", "B", "B", "B", "B", "B"], "cartesian_positions_angstrom": [[-2.557, -4.02, -14.408], [-2.555, -1.12, -14.39], [-5.109, -5.462, -14.377], [-2.559, -6.909, -14.385], [-5.11, -2.573, -14.387], [-6.819, -5.461, -12.85], [-3.4, -5.462, -12.85], [-3.408, -2.579, -12.85], [-1.703, -2.578, -12.847], [-4.26, -4.009, -12.798], [-5.961, -4.006, -12.796], [-5.966, -6.908, -12.816], [-4.256, -6.908, -12.816], [-4.26, -1.134, -12.835], [-0.851, -1.132, -12.834], [-2.557, -1.163, -11.459], [-5.109, -5.44, -11.426], [-2.553, -4.04, -11.446], [-2.555, -6.938, -11.401], [-5.11, -2.465, -11.28], [-5.111, -0.959, -9.618], [-5.11, -4.537, -9.592], [-3.795, -5.351, -9.535], [-6.424, -5.351, -9.534], [-3.804, -1.748, -9.486], [-1.307, -1.749, -9.486], [-2.555, -0.937, -9.49], [-2.554, -4.498, -9.489], [-6.397, -6.338, -8.32], [-3.826, -6.337, -8.319], [-5.11, -7.206, -8.314], [-5.104, -3.614, -8.317], [-2.557, -7.23, -8.31], [-1.266, -2.721, -8.293], [-3.832, -2.721, -8.294], [-2.55, -3.594, -8.287], [-5.11, -4.521, -7.029], [-5.107, -0.903, -7.025], [-6.389, -5.418, -7.027], [-3.829, -5.417, -7.026], [-2.553, -0.897, -7.016], [-1.277, -1.801, -7.014], [-3.828, -1.803, -7.013], [-2.554, -4.516, -7.011], [-2.56, -7.22, -5.747], [-5.117, -7.225, -5.747], [-5.113, -3.612, -5.747], [-6.393, -6.32, -5.749], [-2.558, -3.614, -5.744], [-3.836, -2.709, -5.74], [-3.839, -6.323, -5.75], [-1.28, -2.708, -5.744], [-6.393, -5.418, -4.469], [-1.281, -1.804, -4.467], [-5.115, -0.901, -4.472], [-3.837, -1.803, -4.466], [-2.559, -0.901, -4.47], [-3.835, -5.42, -4.47], [-5.113, -4.518, -4.472], [-2.56, -4.514, -4.469], [-6.387, -6.323, -3.194], [-3.832, -6.323, -3.194], [-3.832, -2.71, -3.194], [-1.278, -2.71, -3.194], [-5.11, -3.613, -3.194], [-2.555, -3.613, -3.194], [-2.555, 0.0, -3.194], [0.0, 0.0, -3.194], [-5.11, -4.517, -1.916], [-2.555, -4.517, -1.916], [-2.555, -0.903, -1.916], [-5.11, -0.903, -1.916], [-3.832, -1.807, -1.916], [-1.278, -1.807, -1.916], [-3.832, -5.42, -1.916], [-6.387, -5.42, -1.916], [-3.832, -2.71, -0.639], [-1.278, -2.71, -0.639], [-3.832, -6.323, -0.639], [-6.387, -6.323, -0.639], [-2.555, 0.0, -0.639], [0.0, 0.0, -0.639], [-2.555, -3.613, -0.639], [-5.11, -3.613, -0.639], [-2.555, -0.903, 0.639], [-5.11, -0.903, 0.639], [-2.555, -4.517, 0.639], [-5.11, -4.517, 0.639], [-3.832, -5.42, 0.639], [-6.387, -5.42, 0.639], [-1.278, -1.807, 0.639], [-3.832, -1.807, 0.639], [-3.832, -6.323, 1.916], [-6.387, -6.323, 1.916], [-1.278, -2.71, 1.916], [-3.832, -2.71, 1.916], [-2.555, -3.613, 1.916], [-5.11, -3.613, 1.916], [0.0, 0.0, 1.916], [-2.555, 0.0, 1.916], [-2.555, -4.517, 3.194], [-5.11, -4.517, 3.194], [-5.11, -0.903, 3.194], [-2.555, -0.903, 3.194], [-1.278, -1.807, 3.194], [-3.832, -1.807, 3.194], [-6.387, -5.42, 3.194], [-3.832, -5.42, 3.194], [-1.276, -2.706, 4.47], [-3.834, -6.323, 4.473], [-2.555, -3.608, 4.466], [-6.382, -6.321, 4.468], [-5.111, -3.614, 4.469], [-3.836, -2.708, 4.472], [-5.108, -7.23, 4.473], [-2.552, -7.22, 4.466], [-2.557, -4.512, 5.743], [-5.108, -4.516, 5.747], [-5.11, -0.9, 5.743], [-6.389, -5.418, 5.741], [-2.555, -0.902, 5.757], [-1.277, -1.804, 5.746], [-3.831, -5.419, 5.749], [-3.834, -1.802, 5.747], [-6.387, -6.317, 7.009], [-5.116, -3.606, 7.016], [-2.558, -3.609, 7.017], [-1.284, -2.703, 7.014], [-7.657, -7.226, 7.023], [-5.114, -7.222, 7.032], [-3.829, -6.331, 7.031], [-3.835, -2.708, 7.026], [-6.386, -5.4, 8.288], [-5.103, -4.527, 8.295], [-2.561, -4.531, 8.296], [-1.275, -1.79, 8.316], [-3.834, -5.423, 8.318], [-3.835, -1.809, 8.313], [-5.103, -0.914, 8.321], [-2.561, -0.922, 8.321], [-6.386, -6.303, 9.491], [-1.277, -2.745, 9.494], [-5.138, -3.555, 9.49], [-2.527, -3.555, 9.488], [-2.517, -7.156, 9.536], [-5.147, -7.158, 9.534], [-3.833, -6.345, 9.595], [-3.831, -2.764, 9.62], [-3.834, -4.275, 11.285], [-3.831, -1.524, 11.407], [-6.385, -5.853, 11.445], [-1.275, -0.022, 11.426], [-1.276, -2.976, 11.463], [-4.681, -2.943, 12.84], [-2.98, -2.946, 12.84], [-5.532, -1.493, 12.819], [-2.132, -1.493, 12.819], [-4.681, -5.819, 12.799], [-2.981, -5.821, 12.8], [-5.533, -4.39, 12.851], [-2.128, -4.391, 12.853], [-4.676, -0.047, 12.851], [-2.985, -0.047, 12.85], [-3.831, -4.39, 14.388], [-3.833, -1.495, 14.39], [-1.276, -0.046, 14.382], [-1.274, -2.936, 14.394], [-6.386, -5.828, 14.408], [-5.538, -1.493, 15.9], [-2.984, -0.049, 15.906], [-2.981, -5.832, 15.9], [-5.538, -4.385, 15.906], [-2.982, -2.94, 15.901], [-2.124, -1.493, 15.899], [-4.679, -0.049, 15.907], [-4.681, -5.832, 15.902], [-2.124, -4.385, 15.905], [-4.681, -2.939, 15.903], [-1.278, -2.941, 17.439], [-3.832, -1.496, 17.432], [-1.278, -0.049, 17.424], [-6.384, -5.833, 17.442], [-3.83, -4.385, 17.425], [-5.538, -1.495, 18.96], [-2.982, -0.051, 18.965], [-2.984, -5.83, 18.96], [-5.537, -4.385, 18.963], [-2.983, -2.939, 18.963], [-2.124, -1.496, 18.959], [-4.681, -0.051, 18.965], [-4.679, -5.83, 18.96], [-2.126, -4.385, 18.961], [-4.68, -2.939, 18.963]]}}, {"contact_face": "(0001)", "contact_strains_percent": [3.7, -1.2], "area_angstrom2": 55.4, "formula": "B152N96V35", "electron_barrier_eV": 3.07, "hole_barrier_eV": 2.71, "interface_energy_J_per_m2": 3.46, "k_mesh": [6, 4, 1], "largest_force_eV_per_angstrom": 0.337, "relaxation_settled": true, "thickest_mixed_layer_angstrom": 0.0, "contact_atoms": 91, "contact_atoms_over_3.6_angstrom_from_the_semiconductors": 49, "structure_from_the_learned_potential": {"lattice_angstrom": [[-5.11, 0.0, 0.0], [-2.555, -10.84, 0.0], [1.276, 3.189, 34.608]], "species": ["V", "V", "V", "V", "V", "V", "V", "B", "B", "B", "B", "B", "B", "B", "B", "B", "B", "B", "B", "B", "B", "V", "V", "V", "V", "V", "V", "V", "N", "N", "N", "N", "B", "B", "B", "B", "B", "B", "N", "N", "B", "N", "N", "B", "B", "N", "N", "B", "N", "B", "N", "B", "N", "N", "B", "N", "N", "B", "B", "B", "N", "N", "B", "B", "B", "B", "B", "B", "N", "B", "N", "N", "N", "B", "N", "N", "B", "B", "B", "B", "N", "B", "B", "N", "N", "N", "N", "N", "N", "N", "N", "N", "N", "N", "B", "B", "B", "B", "B", "B", "N", "N", "N", "N", "N", "N", "B", "B", "B", "B", "B", "B", "N", "N", "N", "N", "N", "N", "B", "B", "B", "B", "B", "B", "N", "N", "N", "N", "N", "N", "B", "B", "B", "B", "B", "B", "N", "N", "N", "N", "N", "N", "B", "B", "B", "B", "B", "B", "N", "N", "N", "N", "N", "N", "B", "B", "B", "B", "B", "B", "N", "N", "N", "B", "N", "B", "N", "N", "B", "B", "B", "B", "N", "N", "B", "N", "N", "B", "N", "B", "B", "B", "N", "B", "B", "B", "N", "N", "B", "B", "B", "N", "B", "N", "N", "N", "B", "N", "N", "B", "N", "B", "B", "B", "N", "N", "N", "B", "N", "N", "B", "B", "N", "B", "B", "B", "B", "N", "N", "N", "V", "V", "V", "V", "V", "V", "V", "B", "B", "B", "B", "B", "B", "B", "B", "B", "B", "B", "B", "B", "B", "V", "V", "V", "V", "V", "V", "V", "B", "B", "B", "B", "B", "B", "B", "B", "B", "B", "B", "B", "B", "B", "V", "V", "V", "V", "V", "V", "V", "B", "B", "B", "B", "B", "B", "B", "B", "B", "B", "B", "B", "B", "B"], "cartesian_positions_angstrom": [[-2.553, -7.838, -14.349], [-5.108, -0.098, -14.327], [-5.108, -9.379, -14.325], [-2.553, -4.747, -14.314], [-2.552, -1.642, -14.306], [-5.108, -3.195, -14.293], [-5.108, -6.284, -14.296], [-6.806, -9.385, -12.826], [-3.408, -9.384, -12.825], [-4.248, -7.83, -12.781], [-5.967, -7.83, -12.781], [-3.413, -6.304, -12.77], [-1.692, -6.304, -12.771], [-4.255, -1.638, -12.766], [-0.849, -1.638, -12.765], [-3.412, -0.085, -12.758], [-1.692, -0.085, -12.757], [-4.253, -4.742, -12.749], [-3.412, -3.198, -12.743], [-5.962, -4.742, -12.748], [-1.692, -3.198, -12.743], [-2.552, -7.911, -11.441], [-2.554, -4.806, -11.419], [-2.553, -1.636, -11.406], [-5.107, -0.048, -11.399], [-5.107, -9.31, -11.402], [-5.106, -3.172, -11.32], [-5.107, -6.254, -11.262], [-5.11, -8.119, -9.598], [-5.111, -4.55, -9.605], [-5.108, -0.93, -9.537], [-2.555, -0.985, -9.52], [-3.815, -8.951, -9.527], [-6.404, -8.951, -9.53], [-3.842, -1.781, -9.52], [-1.266, -1.777, -9.515], [-3.826, -5.364, -9.488], [-1.284, -5.362, -9.49], [-2.555, -8.129, -9.481], [-2.555, -4.571, -9.472], [-5.106, -10.845, -8.332], [-6.382, -9.948, -8.327], [-3.832, -9.954, -8.331], [-7.661, -10.836, -8.307], [-5.106, -7.224, -8.3], [-3.84, -2.748, -8.299], [-1.276, -2.746, -8.297], [-2.558, -3.616, -8.284], [-6.382, -6.338, -8.292], [-5.11, -3.62, -8.283], [-3.834, -6.343, -8.29], [-2.554, -7.214, -8.276], [-2.56, -0.905, -7.026], [-5.112, -0.898, -7.022], [-6.386, -9.029, -7.021], [-5.11, -8.133, -7.028], [-5.116, -4.522, -7.019], [-3.837, -9.041, -7.021], [-3.837, -1.813, -7.011], [-1.277, -1.806, -7.012], [-2.56, -8.134, -7.014], [-2.552, -4.518, -7.004], [-1.278, -5.424, -6.997], [-3.832, -5.422, -6.999], [-2.554, -10.843, -5.741], [-5.113, -10.843, -5.746], [-2.553, -7.239, -5.737], [-5.11, -3.616, -5.74], [-3.835, -9.943, -5.742], [-5.112, -7.231, -5.741], [-3.833, -6.335, -5.734], [-6.389, -9.941, -5.754], [-3.839, -2.715, -5.736], [-2.557, -3.616, -5.734], [-1.274, -2.716, -5.744], [-6.388, -6.329, -5.734], [-6.388, -9.039, -4.468], [-3.832, -5.422, -4.463], [-1.281, -1.807, -4.465], [-3.831, -9.032, -4.462], [-2.554, -8.135, -4.467], [-1.275, -5.414, -4.46], [-3.832, -1.809, -4.462], [-5.11, -0.909, -4.471], [-5.105, -4.516, -4.473], [-2.56, -0.905, -4.474], [-5.112, -8.137, -4.474], [-2.559, -4.519, -4.465], [-1.278, -2.71, -3.194], [-3.832, -9.936, -3.194], [-3.832, -2.71, -3.194], [-6.387, -9.936, -3.194], [-6.387, -6.323, -3.194], [-3.832, -6.323, -3.194], [0.0, 0.0, -3.194], [-2.555, -7.227, -3.194], [-2.555, 0.0, -3.194], [-5.11, -7.227, -3.194], [-5.11, -3.613, -3.194], [-2.555, -3.613, -3.194], [-5.11, -0.903, -1.916], [-2.555, -8.13, -1.916], [-2.555, -0.903, -1.916], [-5.11, -8.13, -1.916], [-5.11, -4.517, -1.916], [-2.555, -4.517, -1.916], [-6.387, -9.033, -1.916], [-1.278, -5.42, -1.916], [-3.832, -9.033, -1.916], [-3.832, -5.42, -1.916], [-3.832, -1.807, -1.916], [-1.278, -1.807, -1.916], [-6.387, -9.936, -0.639], [-6.387, -6.323, -0.639], [-3.832, -9.936, -0.639], [-3.832, -6.323, -0.639], [-3.832, -2.71, -0.639], [-1.278, -2.71, -0.639], [-5.11, -7.227, -0.639], [-5.11, -3.613, -0.639], [-2.555, -7.227, -0.639], [-2.555, -3.613, -0.639], [-2.555, 0.0, -0.639], [0.0, 0.0, -0.639], [-5.11, -8.13, 0.639], [-5.11, -4.517, 0.639], [-2.555, -8.13, 0.639], [-2.555, -4.517, 0.639], [-2.555, -0.903, 0.639], [-5.11, -0.903, 0.639], [-3.832, -5.42, 0.639], [-3.832, -1.807, 0.639], [-1.278, -5.42, 0.639], [-1.278, -1.807, 0.639], [-3.832, -9.033, 0.639], [-6.387, -9.033, 0.639], [-3.832, -6.323, 1.916], [-3.832, -2.71, 1.916], [-6.387, -6.323, 1.916], [-1.278, -2.71, 1.916], [-3.832, -9.936, 1.916], [-6.387, -9.936, 1.916], [-2.555, -3.613, 1.916], [-2.555, 0.0, 1.916], [-5.11, -3.613, 1.916], [0.0, 0.0, 1.916], [-2.555, -7.227, 1.916], [-5.11, -7.227, 1.916], [-2.555, -4.517, 3.194], [-2.555, -0.903, 3.194], [-5.11, -4.517, 3.194], [-5.11, -0.903, 3.194], [-2.555, -8.13, 3.194], [-5.11, -8.13, 3.194], [-1.278, -1.807, 3.194], [-3.832, -9.033, 3.194], [-3.832, -1.807, 3.194], [-6.387, -9.033, 3.194], [-1.278, -5.42, 3.194], [-3.832, -5.42, 3.194], [-3.831, -6.33, 4.466], [-1.272, -2.714, 4.472], [-3.833, -2.712, 4.468], [-5.106, -3.616, 4.462], [-6.384, -6.329, 4.471], [-2.551, -10.836, 4.463], [-6.388, -9.936, 4.476], [-3.829, -9.939, 4.467], [-2.551, -7.23, 4.472], [-2.552, -3.614, 4.467], [-5.108, -7.23, 4.466], [-5.108, -10.834, 4.466], [-5.111, -4.523, 5.736], [-2.552, -4.528, 5.738], [-3.831, -5.425, 5.727], [-2.555, -0.905, 5.742], [-5.111, -0.898, 5.744], [-1.275, -1.802, 5.739], [-2.557, -8.136, 5.755], [-1.275, -5.426, 5.736], [-3.834, -9.039, 5.736], [-3.834, -1.805, 5.737], [-5.116, -8.139, 5.747], [-6.392, -9.041, 5.753], [-5.108, -3.609, 6.999], [-2.549, -3.616, 6.996], [-3.83, -6.318, 7.001], [-3.826, -2.711, 7.007], [-2.551, -7.218, 7.014], [-2.56, -10.83, 7.017], [-5.107, -7.227, 7.013], [-1.278, -2.706, 7.02], [-5.112, -10.836, 7.014], [-3.838, -9.929, 7.015], [-6.384, -6.324, 7.022], [-6.39, -9.937, 7.04], [-3.83, -5.395, 8.262], [-5.115, -4.533, 8.282], [-2.546, -4.533, 8.281], [-1.275, -5.412, 8.285], [-5.113, -0.929, 8.306], [-1.27, -1.811, 8.296], [-3.833, -1.802, 8.297], [-3.828, -9.018, 8.291], [-2.547, -0.934, 8.309], [-2.552, -8.131, 8.314], [-5.113, -8.141, 8.317], [-6.39, -9.028, 8.333], [-3.833, -6.319, 9.463], [-3.832, -2.781, 9.474], [-5.108, -3.568, 9.486], [-2.559, -3.572, 9.487], [-3.836, -9.936, 9.503], [-2.566, -7.125, 9.505], [-5.093, -7.135, 9.507], [-2.572, -10.787, 9.525], [-5.098, -10.788, 9.526], [-6.39, -9.973, 9.56], [-6.381, -6.304, 9.596], [-1.28, -2.756, 9.6], [-1.278, -4.601, 11.238], [-1.277, -1.514, 11.35], [-6.388, -7.686, 11.345], [-6.39, -10.81, 11.413], [-3.833, -9.307, 11.418], [-3.836, -3.141, 11.408], [-3.834, -6.283, 11.428], [-2.133, -3.101, 12.741], [-5.535, -3.099, 12.742], [-2.974, -1.553, 12.745], [-4.693, -1.552, 12.746], [-2.972, -4.664, 12.742], [-4.695, -4.664, 12.743], [-5.527, -9.286, 12.764], [-2.135, -6.196, 12.754], [-5.532, -6.195, 12.755], [-7.249, -9.286, 12.765], [-4.687, -10.84, 12.793], [-2.98, -10.838, 12.795], [-2.976, -7.756, 12.798], [-4.69, -7.756, 12.799], [-1.279, -4.647, 14.278], [-1.279, -1.556, 14.304], [-6.388, -7.742, 14.309], [-3.834, -3.105, 14.306], [-6.388, -10.841, 14.318], [-3.834, -6.201, 14.327], [-3.834, -9.298, 14.342], [-2.977, -1.553, 15.791], [-2.976, -10.846, 15.803], [-5.532, -9.295, 15.801], [-2.976, -4.647, 15.785], [-5.531, -3.1, 15.786], [-2.976, -7.746, 15.802], [-5.532, -6.196, 15.79], [-4.69, -1.553, 15.791], [-4.691, -10.846, 15.803], [-7.245, -9.295, 15.801], [-4.69, -4.647, 15.786], [-2.136, -3.1, 15.786], [-4.69, -7.746, 15.803], [-2.135, -6.196, 15.79], [-3.833, -3.099, 17.304], [-1.278, -1.552, 17.303], [-6.388, -10.844, 17.31], [-3.833, -6.196, 17.3], [-1.278, -4.647, 17.286], [-3.833, -9.296, 17.313], [-6.388, -7.747, 17.3], [-2.975, -1.55, 18.815], [-2.976, -10.843, 18.82], [-5.53, -9.296, 18.814], [-2.976, -4.646, 18.8], [-5.53, -3.097, 18.805], [-2.976, -7.746, 18.809], [-5.53, -6.197, 18.795], [-4.69, -1.55, 18.815], [-4.689, -10.843, 18.82], [-7.245, -9.297, 18.814], [-4.689, -4.646, 18.8], [-2.135, -3.097, 18.805], [-4.689, -7.746, 18.81], [-2.135, -6.197, 18.795]]}, "structure_relaxed_in_r2scan": {"lattice_angstrom": [[-5.11, 0.0, 0.0], [-2.555, -10.84, 0.0], [1.278, 3.192, 34.611]], "species": ["V", "V", "V", "V", "V", "V", "V", "B", "B", "B", "B", "B", "B", "B", "B", "B", "B", "B", "B", "B", "B", "V", "V", "V", "V", "V", "V", "V", "N", "N", "N", "N", "B", "B", "B", "B", "B", "B", "N", "N", "B", "N", "N", "B", "B", "N", "N", "B", "N", "B", "N", "B", "N", "N", "B", "N", "N", "B", "B", "B", "N", "N", "B", "B", "B", "B", "B", "B", "N", "B", "N", "N", "N", "B", "N", "N", "B", "B", "B", "B", "N", "B", "B", "N", "N", "N", "N", "N", "N", "N", "N", "N", "N", "N", "B", "B", "B", "B", "B", "B", "N", "N", "N", "N", "N", "N", "B", "B", "B", "B", "B", "B", "N", "N", "N", "N", "N", "N", "B", "B", "B", "B", "B", "B", "N", "N", "N", "N", "N", "N", "B", "B", "B", "B", "B", "B", "N", "N", "N", "N", "N", "N", "B", "B", "B", "B", "B", "B", "N", "N", "N", "N", "N", "N", "B", "B", "B", "B", "B", "B", "N", "N", "N", "B", "N", "B", "N", "N", "B", "B", "B", "B", "N", "N", "B", "N", "N", "B", "N", "B", "B", "B", "N", "B", "B", "B", "N", "N", "B", "B", "B", "N", "B", "N", "N", "N", "B", "N", "N", "B", "N", "B", "B", "B", "N", "N", "N", "B", "N", "N", "B", "B", "N", "B", "B", "B", "B", "N", "N", "N", "V", "V", "V", "V", "V", "V", "V", "B", "B", "B", "B", "B", "B", "B", "B", "B", "B", "B", "B", "B", "B", "V", "V", "V", "V", "V", "V", "V", "B", "B", "B", "B", "B", "B", "B", "B", "B", "B", "B", "B", "B", "B", "V", "V", "V", "V", "V", "V", "V", "B", "B", "B", "B", "B", "B", "B", "B", "B", "B", "B", "B", "B", "B"], "cartesian_positions_angstrom": [[-2.555, -7.814, -14.35], [-5.111, -0.072, -14.324], [-5.111, -9.36, -14.317], [-2.555, -4.733, -14.333], [-2.555, -1.624, -14.302], [-5.111, -3.164, -14.31], [-5.111, -6.262, -14.308], [-6.812, -9.362, -12.817], [-3.41, -9.362, -12.818], [-4.253, -7.806, -12.766], [-5.968, -7.806, -12.767], [-3.418, -6.279, -12.795], [-1.694, -6.278, -12.794], [-4.258, -1.619, -12.782], [-0.853, -1.62, -12.781], [-3.414, -0.062, -12.742], [-1.697, -0.062, -12.742], [-4.253, -4.723, -12.783], [-3.418, -3.182, -12.775], [-5.968, -4.723, -12.782], [-1.694, -3.182, -12.775], [-2.556, -7.863, -11.447], [-2.557, -4.776, -11.465], [-2.556, -1.645, -11.425], [-5.11, -0.053, -11.421], [-5.112, -9.277, -11.394], [-5.11, -3.172, -11.38], [-5.11, -6.184, -11.291], [-5.109, -8.164, -9.608], [-5.111, -4.568, -9.631], [-5.112, -0.892, -9.52], [-2.556, -0.977, -9.54], [-3.799, -8.963, -9.509], [-6.419, -8.962, -9.509], [-3.862, -1.756, -9.529], [-1.251, -1.756, -9.53], [-3.815, -5.356, -9.484], [-1.297, -5.356, -9.485], [-2.555, -8.13, -9.484], [-2.555, -4.561, -9.498], [-5.11, -10.842, -8.337], [-6.384, -9.946, -8.315], [-3.837, -9.948, -8.318], [-7.666, -10.831, -8.304], [-5.11, -7.232, -8.315], [-3.841, -2.734, -8.315], [-1.27, -2.731, -8.313], [-2.555, -3.601, -8.312], [-6.376, -6.34, -8.303], [-5.111, -3.615, -8.31], [-3.842, -6.344, -8.304], [-2.554, -7.204, -8.293], [-2.555, -0.906, -7.035], [-5.113, -0.907, -7.015], [-6.383, -9.029, -7.022], [-5.111, -8.125, -7.032], [-5.112, -4.519, -7.032], [-3.836, -9.029, -7.025], [-3.835, -1.807, -7.026], [-1.277, -1.807, -7.024], [-2.553, -8.124, -7.017], [-2.554, -4.518, -7.017], [-1.277, -5.42, -7.015], [-3.834, -5.422, -7.014], [-2.554, -10.845, -5.747], [-5.112, -10.849, -5.757], [-2.553, -7.235, -5.74], [-5.111, -3.619, -5.747], [-3.84, -9.943, -5.748], [-5.11, -7.229, -5.75], [-3.831, -6.33, -5.74], [-6.381, -9.942, -5.749], [-3.835, -2.716, -5.75], [-2.557, -3.619, -5.746], [-1.278, -2.716, -5.749], [-6.386, -6.326, -5.745], [-6.385, -9.035, -4.471], [-3.836, -5.422, -4.466], [-1.279, -1.806, -4.471], [-3.834, -9.035, -4.469], [-2.555, -8.135, -4.465], [-1.275, -5.422, -4.466], [-3.831, -1.809, -4.473], [-5.108, -0.905, -4.468], [-5.11, -4.517, -4.469], [-2.557, -0.9, -4.477], [-5.109, -8.131, -4.476], [-2.556, -4.522, -4.469], [-1.278, -2.71, -3.194], [-3.832, -9.936, -3.194], [-3.832, -2.71, -3.194], [-6.387, -9.936, -3.194], [-6.387, -6.323, -3.194], [-3.832, -6.323, -3.194], [0.0, 0.0, -3.194], [-2.555, -7.227, -3.194], [-2.555, 0.0, -3.194], [-5.11, -7.227, -3.194], [-5.11, -3.613, -3.194], [-2.555, -3.613, -3.194], [-5.11, -0.903, -1.916], [-2.555, -8.13, -1.916], [-2.555, -0.903, -1.916], [-5.11, -8.13, -1.916], [-5.11, -4.517, -1.916], [-2.555, -4.517, -1.916], [-6.387, -9.033, -1.916], [-1.278, -5.42, -1.916], [-3.832, -9.033, -1.916], [-3.832, -5.42, -1.916], [-3.832, -1.807, -1.916], [-1.278, -1.807, -1.916], [-6.387, -9.936, -0.639], [-6.387, -6.323, -0.639], [-3.832, -9.936, -0.639], [-3.832, -6.323, -0.639], [-3.832, -2.71, -0.639], [-1.278, -2.71, -0.639], [-5.11, -7.227, -0.639], [-5.11, -3.613, -0.639], [-2.555, -7.227, -0.639], [-2.555, -3.613, -0.639], [-2.555, 0.0, -0.639], [0.0, 0.0, -0.639], [-5.11, -8.13, 0.639], [-5.11, -4.517, 0.639], [-2.555, -8.13, 0.639], [-2.555, -4.517, 0.639], [-2.555, -0.903, 0.639], [-5.11, -0.903, 0.639], [-3.832, -5.42, 0.639], [-3.832, -1.807, 0.639], [-1.278, -5.42, 0.639], [-1.278, -1.807, 0.639], [-3.832, -9.033, 0.639], [-6.387, -9.033, 0.639], [-3.832, -6.323, 1.916], [-3.832, -2.71, 1.916], [-6.387, -6.323, 1.916], [-1.278, -2.71, 1.916], [-3.832, -9.936, 1.916], [-6.387, -9.936, 1.916], [-2.555, -3.613, 1.916], [-2.555, 0.0, 1.916], [-5.11, -3.613, 1.916], [0.0, 0.0, 1.916], [-2.555, -7.227, 1.916], [-5.11, -7.227, 1.916], [-2.555, -4.517, 3.194], [-2.555, -0.903, 3.194], [-5.11, -4.517, 3.194], [-5.11, -0.903, 3.194], [-2.555, -8.13, 3.194], [-5.11, -8.13, 3.194], [-1.278, -1.807, 3.194], [-3.832, -9.033, 3.194], [-3.832, -1.807, 3.194], [-6.387, -9.033, 3.194], [-1.278, -5.42, 3.194], [-3.832, -5.42, 3.194], [-3.832, -6.333, 4.467], [-1.277, -2.712, 4.468], [-3.833, -2.716, 4.469], [-5.112, -3.616, 4.465], [-6.388, -6.33, 4.473], [-2.557, -10.845, 4.472], [-6.39, -9.94, 4.476], [-3.836, -9.942, 4.467], [-2.554, -7.234, 4.469], [-2.552, -3.614, 4.464], [-5.112, -7.232, 4.467], [-5.114, -10.844, 4.47], [-5.108, -4.522, 5.742], [-2.555, -4.521, 5.742], [-3.831, -5.427, 5.736], [-2.556, -0.912, 5.749], [-5.112, -0.912, 5.75], [-1.278, -1.814, 5.744], [-2.553, -8.138, 5.748], [-1.277, -5.423, 5.743], [-3.831, -9.043, 5.744], [-3.834, -1.813, 5.745], [-5.111, -8.139, 5.746], [-6.388, -9.042, 5.754], [-5.109, -3.616, 7.012], [-2.555, -3.616, 7.011], [-3.833, -6.323, 7.012], [-3.831, -2.714, 7.019], [-2.554, -7.232, 7.017], [-2.556, -10.846, 7.025], [-5.115, -7.232, 7.019], [-1.279, -2.719, 7.026], [-5.112, -10.844, 7.025], [-3.833, -9.943, 7.018], [-6.391, -6.327, 7.027], [-6.39, -9.948, 7.031], [-3.829, -5.402, 8.288], [-5.115, -4.54, 8.302], [-2.547, -4.536, 8.3], [-1.278, -5.422, 8.302], [-5.118, -0.928, 8.32], [-1.279, -1.813, 8.303], [-3.832, -1.798, 8.314], [-3.833, -9.026, 8.303], [-2.548, -0.927, 8.318], [-2.55, -8.144, 8.314], [-5.115, -8.146, 8.317], [-6.388, -9.047, 8.329], [-3.831, -6.331, 9.48], [-3.831, -2.764, 9.5], [-5.096, -3.554, 9.486], [-2.565, -3.553, 9.486], [-3.832, -9.932, 9.506], [-2.584, -7.154, 9.499], [-5.08, -7.151, 9.498], [-2.586, -10.79, 9.531], [-5.079, -10.79, 9.53], [-6.388, -10.004, 9.564], [-6.388, -6.352, 9.612], [-1.276, -2.751, 9.604], [-1.277, -4.55, 11.285], [-1.277, -1.492, 11.392], [-6.389, -7.604, 11.368], [-6.387, -10.809, 11.416], [-3.83, -9.262, 11.433], [-3.833, -3.115, 11.456], [-3.832, -6.217, 11.448], [-2.134, -3.067, 12.769], [-5.531, -3.068, 12.77], [-2.97, -1.524, 12.765], [-4.695, -1.524, 12.764], [-2.969, -4.625, 12.78], [-4.696, -4.625, 12.78], [-5.53, -9.245, 12.742], [-2.135, -6.156, 12.769], [-5.529, -6.156, 12.768], [-7.244, -9.246, 12.743], [-4.685, -10.803, 12.796], [-2.979, -10.802, 12.796], [-2.976, -7.713, 12.813], [-4.688, -7.713, 12.813], [-1.277, -4.611, 14.298], [-1.278, -1.516, 14.307], [-6.387, -7.71, 14.313], [-3.832, -3.079, 14.319], [-6.387, -10.815, 14.303], [-3.832, -6.165, 14.342], [-3.832, -9.256, 14.333], [-2.976, -1.523, 15.796], [-2.976, -10.816, 15.801], [-5.531, -9.267, 15.795], [-2.976, -4.618, 15.8], [-5.53, -3.072, 15.794], [-2.976, -7.718, 15.809], [-5.53, -6.168, 15.794], [-4.689, -1.523, 15.797], [-4.688, -10.815, 15.802], [-7.244, -9.266, 15.795], [-4.689, -4.619, 15.8], [-2.134, -3.07, 15.794], [-4.688, -7.718, 15.808], [-2.134, -6.167, 15.794], [-3.831, -3.07, 17.306], [-1.278, -1.527, 17.3], [-6.388, -10.82, 17.304], [-3.831, -6.172, 17.314], [-1.278, -4.623, 17.292], [-3.832, -9.262, 17.309], [-6.387, -7.722, 17.299], [-2.975, -1.526, 18.81], [-2.976, -10.816, 18.81], [-5.53, -9.27, 18.808], [-2.975, -4.625, 18.808], [-5.53, -3.075, 18.802], [-2.976, -7.721, 18.816], [-5.532, -6.173, 18.799], [-4.69, -1.525, 18.81], [-4.688, -10.816, 18.81], [-7.244, -9.27, 18.809], [-4.689, -4.624, 18.809], [-2.134, -3.075, 18.803], [-4.689, -7.721, 18.817], [-2.132, -6.173, 18.8]]}}], "notes_on_the_results": {"notes": ["the search could add or remove atoms at the chemical potentials given, as if from a reservoir, and the interface energy includes what that gained; had the two crystals been their only source, with pure elements left over, the same cells would give 4.67 J/m², or less if those elements reacted in turn"]}, "run_times": ["structure search with the learned potential PET-MAD, 7 runs (191 to 288 atoms): 816 to 1,322 s each on 16 vCPUs (AMD EPYC, Intel Xeon).", "r²SCAN relaxation in our DFT code, 2 runs (193 to 283 atoms): 485 to 522 s each on 16 vCPUs (AMD EPYC).", "r²SCAN single point in our DFT code (193 atoms): 486 s on 16 vCPUs (AMD EPYC).", "r²SCAN single point in our DFT code (283 atoms): 352 s on 16 vCPUs (AMD EPYC)."]}